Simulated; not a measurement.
{"formula": "K3Cu2NiF9", "space_group": "P-3m1", "property": "magnetic ground state among collinear orders", "method": {"name": "r²SCAN+U (U = 2.4 eV on Ni)", "program": "dft", "known_error": "On oxides and halides with a U in our tests, it told rightly whether a magnet has a net moment or is an antiferromagnet in 158 of 184, missed measured ordered moments by 0.3 μB on average, and gave an order to 10 of 11 that really have none. Its competing phases and elements may have used any of our builds. Put on one zero, their energies agreed within 0.13 meV per atom in nine of ten, but about one magnetic run in fifty ended in another state."}, "notes": ["The moments are spins alone, and a site's is that within a sphere whose radius is about 0.4 of its atom's shortest bond.", "A label such as F1 counts that element's sites, in the structure's order.", "The polarisation is averaged over about 0.1 eV, and is negative since it favours the spin of the negative moments."], "caution": "Some of these results are doubtful; see the notes after them.", "values": {"magnetic_order": "ferrimagnetic", "kind_of_order_is_decided_in_this_method": true, "net_moment_μB_per_formula_unit": 0.0, "site_moments_μB": {"Cu": 0.75, "Ni": -1.71, "F1": 0.09}, "spin_polarisation_at_fermi_level_percent": -100, "whole_band_gap_of_the_insulating_spin_eV": 4.29, "list_of_orders": [{"order": "the ground state's order (spins opposed in none of the Cu–Cu pairs at 3.99 Å and all of the Cu–Ni pairs at 4.03 Å)", "energy_meV_per_magnetic_atom": -54}, {"order": "spins opposed in 1/3 of the Cu–Cu pairs at 3.99 Å and 2/3 of the Cu–Ni pairs at 4.03 Å", "energy_meV_per_magnetic_atom": -12.2}, {"order": "spins opposed in 1/3 of the Cu–Cu pairs at 3.99 Å and 1/3 of the Cu–Ni pairs at 4.03 Å", "energy_meV_per_magnetic_atom": -8.7}, {"order": "parallel spins", "energy_meV_per_magnetic_atom": 0}, {"order": "spins opposed in all of the Cu–Cu pairs at 3.99 Å and all of the Cu–Ni pairs at 4.03 Å", "energy_meV_per_magnetic_atom": 52}]}, "structure": {"cell": {"a": 5.669, "c": 6.94}, "sites": [["K", "1a", 0, 0, 0], ["K", "2d", "1/3", "2/3", 0.3351], ["Cu", "2d", "1/3", "2/3", 0.8351], ["Ni", "1b", 0, 0, 0.5], ["F", "3e", 0.5, 0, 0], ["F", "6i", 0.1659, 0.8341, 0.6666]], "relaxed_in": "r²SCAN+U (U = 2.4 eV on Ni)", "starting_structure": "a calculated one from the Alexandria database"}, "ground_state": {"method": "r²SCAN+U", "program": "dft", "energy_above_hull_meV_per_atom": 20}, "notes_on_the_results": {"notes": ["By their coarse meshes of k-points, the list's energies can be several meV off.", "Spins are parallel out to 3.99 Å, and opposed in all of the Cu–Ni pairs at 4.01 Å and in all at 5.66 Å. The pairs that F bridges at over 140° are Cu–F–Cu at 3.99 Å (180°), all parallel; and Cu–F–Ni at 4.01 Å (180°), all opposed.", "This is the lowest state found from ten collinear starts. The list's distances and energies, per Cu or Ni atom, are from rougher runs with fewer k-points, on the structure relaxed from parallel spins. With the two compared states relaxed and with the full k-points, this state lies 55 meV per Cu or Ni atom below parallel spins. The list leaves out further states, from +26 up.", "The Cu ions lie on a symmetry axis and, by a rough count from the net moment, may have their d level partly filled, and no run started from a Jahn–Teller distortion that alternates from ion to ion. So r²SCAN+U could have missed a gap that needs such a distortion, or an order of the orbitals or charges.", "The electrons with a U may settle in several states, and this is the lowest that a search found in this cell.", "It is a half-metal, with its gap in the spin of the positive moments.", "The crystal comes out as a metal with its U, which suits insulators: a U favours moments, and an order of charges or orbitals that would open a gap can be missed."]}}